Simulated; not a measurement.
{"formula": "VB4O7", "space_group": "Cmcm", "property": "phonon spectrum", "method": {"name": "harmonic phonons by finite displacements in r²SCAN+U", "program": "The DFT code for the forces and phonopy 4.13 for the interpolation, with our own scripts for the force constants and sums", "known_error": "In our tests of r²SCAN on magnetic insulators, mostly with a U, the highest optical frequency at Γ, without any longitudinal shift, was typically 1% from the measured one and at worst 35% (17 crystals), and the entropy, which lacks the spins' part, up to 22% too low (4)."}, "notes": ["The force constants are from frozen waves at 6 distinct wavevectors, on a superlattice that is at least 10 Å across.", "Its magnetic state has less symmetry than its space group, as has any distortion that comes with it, which can split modes, and where it makes two kinds of one named point, the softer is listed.", "The LO–TO splitting is from Born charges and ε∞ found by perturbation theory with PBEsol+U, on the crystal as relaxed in PBEsol+U, with a U of 2.4 eV on V, so the longitudinal modes and the highest frequency are less sure than the rest.", "The optical frequencies at Γ are without the shift of the longitudinal modes.", "The sums over the modes are given whether or not the crystal survives to each temperature, and leave out anharmonicity, thermal expansion and the spins' part.", "An instability between the calculated wavevectors could be missed, as could a weak one to a uniform strain.", "The Debye temperature is that of a Debye spectrum with the same mean frequency, and can lie far from the usual one, which rests on the sound waves.", "The dispersion's lines are in the reciprocal axes of the conventional cell, and run from Γ up to the wave that doubles the primitive cell. A point with * is interpolated, which is least sure for the lowest branches, and can make a real mode imaginary. At ζ = 0 the longitudinal modes have their shift for that direction. The moments make some equivalent directions unlike. Each line is only one of those, and its indices don't say which.", "Wavevectors q are in the reciprocal axes of the conventional cell.", "The remaining notes are on the crystal's structure and ground state.", "In our tests on oxides, the gap in r²SCAN with a U missed measured ones by 0.5 eV on average, and was about as often too wide as too narrow.", "r²SCAN+U can choose the wrong magnetic order, or give one to a crystal that really has none."], "values": {"has_imaginary_modes": false, "highest_frequency_cm-1": 1310, "optical_frequencies_at_gamma_cm-1": [167, 180, 200, 200, 209, 268, 288, 300, 310, 318, 328, 329, 379, 381, 385, 430, 444, 456, 459, 470, 498, 503, 525, 525, 532, 539, 541, 548, 554, 572, 631, 632, 636, 646, 655, 667, 680, 683, 685, 705, 721, 722, 744, 748, 760, 775, 810, 831, 864, 881, 915, 923, 955, 973, 1002, 1009, 1013, 1038, 1044, 1054, 1068, 1075, 1123, 1126, 1131, 1139, 1160, 1166, 1182], "highest_longitudinal_frequency_at_gamma_cm-1": 1310, "frequencies_at_zone_boundary_cm-1": {"q = (1, 0, 0)": [135, 158, 180, 185, 185, 215, 229, 239, 244, 283, 286, 290, 309, 310, 327, 334, 352, 407, 429, 436, 451, 460, 465, 511, 513, 518, 520, 528, 553, 563, 565, 565, 586, 591, 593, 594, 620, 622, 669, 673, 674, 684, 692, 706, 711, 758, 763, 816, 834, 862, 862, 866, 910, 947, 980, 981, 986, 995, 1001, 1004, 1017, 1024, 1037, 1091, 1112, 1126, 1128, 1132, 1135, 1137, 1203, 1273], "q = (1/2, 1/2, 0)": [150, 150, 157, 167, 180, 200, 215, 250, 255, 268, 284, 300, 304, 330, 339, 356, 358, 360, 406, 417, 467, 467, 483, 488, 488, 517, 523, 525, 529, 557, 569, 574, 602, 602, 618, 620, 643, 651, 662, 680, 687, 687, 708, 712, 722, 751, 770, 792, 810, 841, 853, 862, 904, 937, 946, 947, 958, 1007, 1008, 1015, 1017, 1030, 1079, 1081, 1098, 1100, 1120, 1129, 1136, 1137, 1241, 1290], "q = (0, 0, 1/2)": [156, 156, 197, 197, 233, 234, 238, 238, 262, 263, 266, 266, 282, 282, 377, 377, 411, 411, 422, 422, 446, 446, 451, 451, 498, 498, 518, 518, 562, 562, 598, 598, 624, 624, 642, 642, 644, 644, 664, 664, 708, 708, 735, 735, 738, 738, 767, 767, 806, 806, 846, 846, 879, 879, 931, 931, 954, 954, 1014, 1014, 1066, 1066, 1101, 1101, 1109, 1109, 1120, 1120, 1149, 1149, 1215, 1215], "q = (1, 0, 1/2)": [167, 167, 195, 195, 220, 220, 233, 233, 243, 243, 306, 306, 314, 314, 377, 377, 392, 392, 426, 426, 443, 443, 469, 469, 488, 488, 533, 533, 554, 554, 578, 578, 603, 603, 626, 626, 646, 646, 666, 666, 682, 682, 700, 700, 746, 746, 805, 805, 843, 843, 848, 848, 910, 910, 937, 937, 978, 978, 990, 990, 1006, 1006, 1068, 1068, 1118, 1118, 1169, 1169, 1179, 1179, 1194, 1194], "q = (1/2, 1/2, 1/2)": [169, 170, 212, 213, 219, 219, 238, 239, 252, 252, 270, 271, 314, 314, 344, 344, 388, 388, 419, 419, 475, 475, 481, 481, 490, 490, 522, 522, 533, 533, 608, 608, 624, 624, 632, 632, 640, 640, 669, 669, 681, 681, 708, 708, 754, 754, 770, 770, 817, 817, 858, 858, 916, 917, 939, 939, 960, 960, 1011, 1011, 1033, 1033, 1074, 1074, 1092, 1092, 1097, 1097, 1181, 1181, 1243, 1243]}, "dispersion_cm-1": {"(ζ, 0, 0)": {"ζ = 0": [0, 0, 0, 167, 181, 200, 200, 209, 268, 288, 300, 310, 328, 329, 331, 379, 381, 385, 430, 444, 459, 462, 470, 498, 503, 525, 526, 532, 539, 541, 548, 554, 572, 631, 632, 636, 646, 655, 667, 683, 685, 692, 705, 722, 727, 744, 748, 760, 775, 810, 844, 881, 915, 923, 955, 973, 1002, 1009, 1013, 1038, 1044, 1054, 1065, 1068, 1075, 1123, 1126, 1131, 1139, 1160, 1166, 1239], "ζ = 1/2*": [80, 104, 162, 181, 188, 195, 199, 212, 258, 289, 295, 303, 305, 328, 330, 350, 370, 385, 439, 454, 455, 467, 478, 499, 503, 505, 522, 523, 543, 553, 570, 572, 579, 587, 627, 627, 631, 634, 654, 669, 680, 685, 697, 714, 722, 759, 767, 793, 809, 816, 854, 882, 916, 943, 950, 977, 994, 1001, 1007, 1011, 1037, 1043, 1055, 1079, 1096, 1125, 1127, 1128, 1138, 1146, 1188, 1259], "ζ = 1": [135, 158, 180, 185, 185, 215, 229, 239, 244, 283, 286, 290, 309, 310, 327, 334, 352, 407, 429, 436, 451, 460, 465, 511, 513, 518, 520, 528, 553, 563, 565, 565, 586, 591, 593, 594, 620, 622, 669, 673, 674, 684, 692, 706, 711, 758, 763, 816, 834, 862, 862, 866, 910, 947, 980, 981, 986, 995, 1001, 1004, 1017, 1024, 1037, 1091, 1112, 1126, 1128, 1132, 1135, 1137, 1203, 1273]}, "(0, ζ, 0)": {"ζ = 0": [0, 0, 0, 167, 181, 200, 209, 218, 268, 288, 300, 310, 318, 328, 329, 379, 381, 385, 430, 444, 456, 459, 470, 498, 503, 525, 525, 532, 539, 541, 548, 554, 572, 631, 632, 636, 646, 655, 667, 680, 683, 685, 721, 722, 722, 748, 753, 760, 810, 831, 851, 864, 881, 915, 923, 955, 973, 1002, 1009, 1013, 1038, 1044, 1063, 1068, 1078, 1123, 1126, 1139, 1160, 1166, 1182, 1310], "ζ = 1/2*": [137, 143, 170, 174, 190, 205, 205, 223, 254, 279, 288, 308, 315, 331, 333, 349, 354, 365, 400, 435, 451, 457, 460, 502, 509, 513, 523, 524, 549, 563, 569, 578, 588, 606, 610, 611, 628, 642, 680, 684, 687, 708, 709, 709, 712, 740, 759, 811, 823, 827, 860, 862, 910, 926, 937, 947, 959, 1006, 1008, 1025, 1026, 1032, 1079, 1079, 1079, 1081, 1119, 1134, 1139, 1168, 1220, 1300], "ζ = 1": [135, 158, 180, 185, 185, 215, 229, 239, 244, 283, 286, 290, 309, 310, 327, 334, 352, 407, 429, 436, 451, 460, 465, 511, 513, 518, 520, 528, 553, 563, 565, 565, 586, 591, 593, 594, 620, 622, 669, 673, 674, 684, 692, 706, 711, 758, 763, 816, 834, 862, 862, 866, 910, 947, 980, 981, 986, 995, 1001, 1004, 1017, 1024, 1037, 1091, 1112, 1126, 1128, 1132, 1135, 1137, 1203, 1273]}, "(0, 0, ζ)": {"ζ = 0": [0, 0, 0, 167, 181, 200, 200, 209, 269, 300, 310, 311, 318, 328, 329, 379, 381, 385, 430, 444, 456, 459, 470, 498, 503, 525, 525, 532, 539, 548, 554, 568, 572, 632, 636, 646, 655, 657, 667, 680, 685, 705, 721, 722, 744, 748, 756, 760, 775, 810, 831, 864, 881, 915, 923, 955, 973, 1002, 1013, 1019, 1044, 1054, 1068, 1075, 1123, 1126, 1131, 1139, 1160, 1166, 1182, 1219], "ζ = 1/4*": [96, 108, 161, 176, 194, 207, 214, 237, 256, 259, 298, 308, 309, 310, 330, 385, 398, 412, 436, 436, 438, 446, 455, 482, 495, 514, 518, 532, 540, 555, 585, 587, 602, 627, 629, 649, 653, 658, 659, 684, 686, 696, 726, 732, 740, 743, 756, 773, 784, 814, 838, 857, 872, 918, 925, 931, 951, 977, 1029, 1034, 1048, 1058, 1069, 1071, 1118, 1121, 1127, 1150, 1156, 1164, 1179, 1222], "ζ = 1/2": [156, 156, 197, 197, 233, 234, 238, 238, 262, 263, 266, 266, 282, 282, 377, 377, 411, 411, 422, 422, 446, 446, 451, 451, 498, 498, 518, 518, 562, 562, 598, 598, 624, 624, 642, 642, 644, 644, 664, 664, 708, 708, 735, 735, 738, 738, 767, 767, 806, 806, 846, 846, 879, 879, 931, 931, 954, 954, 1014, 1014, 1066, 1066, 1101, 1101, 1109, 1109, 1120, 1120, 1149, 1149, 1215, 1215]}}, "density_of_states": {"bin_width_cm-1": 100, "percent_of_modes": [0, 6, 11, 8, 10, 11, 14, 8, 6, 8, 10, 7, 2, 0]}, "mean_frequency_cm-1": 655, "mean_frequency_by_element_cm-1": {"V": 258, "B": 830, "O": 612}, "debye_temperature_of_the_mean_frequency_K": 1257, "widest_gap_cm-1": 0, "zero_point_energy_meV_per_atom": 121.8, "vibrational_free_energy_meV_per_atom": {"50 K": 122, "100 K": 122, "200 K": 119, "298 K": 112, "600 K": 67, "1000 K": -40}, "vibrational_entropy_J_per_K_mol_atoms": {"50 K": 0.1, "100 K": 1.1, "200 K": 4.4, "298 K": 8.5, "600 K": 20.0, "1000 K": 31.0}, "isochoric_heat_capacity_J_per_K_mol_atoms": {"50 K": 0.5, "100 K": 2.6, "200 K": 7.8, "298 K": 12.4, "600 K": 19.9, "1000 K": 22.9}, "isochoric_specific_heat_at_298_K_J_per_g_K": 0.724, "mean_on_site_force_constant_N_per_m": {"V": 247, "B": 489, "O": 423}, "rms_displacement_along_one_axis_at_298_K_Å": {"V": 0.06, "B": 0.058, "O": 0.06}, "rms_displacement_along_one_axis_at_0_K_Å": {"V": 0.039, "B": 0.048, "O": 0.047}, "rms_displacement_by_axis_at_298_K_Å": {"V": {"a": 0.055, "b": 0.072, "c": 0.052}, "B": {"a": 0.057, "b": 0.058, "c": 0.058}, "O": {"a": 0.061, "b": 0.062, "c": 0.058}}}, "structure": {"cell": {"a": 10.969, "b": 6.434, "c": 5.266}, "sites": [["V", "4c", 0, 0.2393, 0.25], ["B", "8e", 0.2056, 0, 0], ["B", "8g", 0.1174, 0.6906, 0.25], ["O", "4c", 0, 0.5801, 0.25], ["O", "8g", 0.2193, 0.5249, 0.25], ["O", "16h", 0.131, 0.1824, 0.5269]], "relaxed_in": "r²SCAN+U (U = 1 eV on V)", "starting_structure": "a calculated one from the Alexandria database"}, "ground_state": {"method": "r²SCAN+U", "program": "dft", "energy_above_hull_meV_per_atom": 45, "magnetic_order": "antiferromagnetic"}, "notes_on_the_results": {"notes": ["The zone's boundary is listed only where a wave doubles the cell. The softest mode there has 77% of its kinetic energy on O and 23% on B, and moves the atoms mostly along b. O moves furthest.", "The spectrum has no gap wider than 6 cm⁻¹.", "The forces are those of its calculated antiferromagnetic order at 0 K."]}, "run_times": {"this_property": ["r²SCAN+U single point, 172 runs (spin-polarised): from 14 s (48 atoms, 48 k-points) to 1.9 min (96 atoms, 24 k-points) on 16 vCPUs, summing to 2.2 h.", "PBEsol+U single point, 2 runs (48 atoms, spin-polarised): 13 s (32 k-points) and 16 s (108 k-points) on 16 vCPUs.", "PBEsol+U relaxation (48 atoms, 32 k-points, spin-polarised, 6 steps): 34 s on 16 vCPUs (Intel Xeon).", "PBEsol+U single point with band energies, 2 runs (48 atoms, 108 k-points, spin-polarised): 20 s (bands at 20 k-points) and 79 s (bands at 73 k-points) on 16 vCPUs.", "PBEsol+U DFPT permittivity and Born charges with their ground state (48 atoms, 48 k-points, further k-points of its own for the field's response, spin-polarised): 57 s on 16 vCPUs (AMD EPYC).", "phonopy, phonon spectrum and thermal properties from given force constants (24 atoms): 10 s on 4 vCPUs (AMD EPYC).", "phonopy, phonon density of states from given force constants (24 atoms): 5 s on 4 vCPUs (AMD EPYC).", "phonopy, phonon dispersion from given force constants (24 atoms): 2 s on 4 vCPUs (AMD EPYC).", "Together these used 35 vCPU-hours."]}}